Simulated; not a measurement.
{"formula": "BaIr2Zn2B", "space_group": "P4/mmm", "property": "electric field gradients and quadrupole couplings", "method": {"name": "r²SCAN", "program": "dft", "known_error": "These runs use's own PAW data, which differ from the ground state's."}, "notes": ["The gradients are for atoms at rest. Vzz is the tensor's principal value of largest size. A coupling is the size of eQVzz/h, for the isotope's tabulated quadrupole moment Q (Stone, IAEA, INDC(NDS)-0833, 2021).", "Spin–orbit coupling is left out, which can move the gradients at and beside Ir. In our tests it moved some heavy elements' by next to nothing, and Bi's in Bi₂Se₃ by over half."], "caution": "Some of these results are doubtful; see the notes after them.", "values": {"sites": {"Ba": {"Vzz_1e21_V_per_m2": -15.3, "asymmetry": 0.0, "isotope": "137Ba", "quadrupole_coupling_size_MHz": 87.4, "highest_NQR_line_MHz": 43.7}, "Ir": {"Vzz_1e21_V_per_m2": -23.6, "asymmetry": 0.54, "Vzz_axis": "at right angles to c (towards a neighbouring B)", "isotope": "191Ir", "quadrupole_coupling_size_MHz": 466, "highest_NQR_line_MHz": 244}, "Zn": {"Vzz_1e21_V_per_m2": -5.08, "asymmetry": 0.0, "isotope": "67Zn", "quadrupole_coupling_size_MHz": 15.0, "highest_NQR_line_MHz": 4.5}, "B": {"Vzz_1e21_V_per_m2": 2.1, "asymmetry": 0.0, "isotope": "11B", "quadrupole_coupling_size_MHz": 2.06, "highest_NQR_line_MHz": 1.03}}}, "structure": {"cell": {"a": 4.174, "c": 6.075}, "sites": [["Ba", "1a", 0, 0, 0], ["Ir", "2e", 0, 0.5, 0.5], ["Zn", "2h", 0.5, 0.5, 0.2388], ["B", "1b", 0, 0, 0.5]], "relaxed_in": "r²SCAN", "starting_structure": "a calculated one from the Alexandria database"}, "ground_state": {"method": "r²SCAN", "program": "dft", "energy_above_hull_meV_per_atom": 3, "magnetic_order": "none"}, "notes_on_the_results": {"notes": ["By Löwdin's projections in the DFT code, Ir's d orbitals hold 8.13 electrons, and dxy + dx²−y² − (dxz + dyz)/2 − dz² is +0.48, with z along the axis of Vzz. These counts move charge from anions to cations, so they compare only between sites with like neighbours, and to about 0.03 electron. A positive imbalance makes Vzz more positive, but uneven p orbitals, which aren't counted, often outweigh it.", "The gradient at Ir is less sure than the known error says.", "At Ba, Zn and B, a coarser mesh of k-points may change the gradient by up to a quarter, or by 0.04 × 10²¹ V/m² where it is small."]}, "run_times": {"this_property": ["r²SCAN single point with electric field gradients (6 atoms, 3,528 k-points): 16 s on 4 vCPUs (Intel Xeon).", "r²SCAN single point with electric field gradients on a coarser k-mesh as a check (6 atoms, 1,694 k-points): 24 s on 4 vCPUs (Intel Xeon).", "r²SCAN single point (6 atoms, 810 k-points): 12 s on 4 vCPUs (AMD EPYC).", "Together these used 3.5 vCPU-minutes."]}}